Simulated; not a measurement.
{"material": "amorphous Sb₅₆Se₄₄", "nominal_atomic_percent": {"Sb": 56.0, "Se": 44.0}, "how_its_cells_were_made": "A learned potential (a NEP) cooled 6 melts of about 100 atoms (starting temperature 1200 K) at 0.7 K/ps, under 0.3 GPa, and another, PET-MAD, annealed them. VASP, in r²SCAN+rVV10 without spin, then relaxed each glass's atoms and volume at 0 K. The melts were cooled under a load, which was chosen to bring six trial glasses near their measured densities. So fast a quench leaves more disorder than a real glass has, and the composition may really crystallise or unmix.", "cells": 6, "density": {"method": "The volume that VASP's r²SCAN+rVV10 gave after the learned potential's quench.", "known_error": "It was about 4% under the measured density in 32 chalcogenide glasses and films.", "g_per_cm3": 5.54}, "thermal_conductivity": {"method": "Calculated by the harmonic theory of Allen and Feldman, in r²SCAN+rVV10 without spin, by our plane-wave PAW DFT code. That relaxed each cell's atoms again at its volume, to 0.003 eV/Å, and found its force constants by perturbation theory, at 300 eV and Γ. They were interpolated to 4×4×4 wavevectors, with the long-ranged forces of the Born charges. Those forces are left out in cells 1, 3, 5 and 6, where the filled and empty levels at that k-point, which may be a defect's, lie within 0.5 eV, and the levels there are smeared by 0.05 eV. A mode's diffusivity sums its couplings to the others by the heat flux, and we gave that sum's delta function a Gaussian's standard deviation of 0.31 to 0.33 meV, which is four spacings of the lower half of the modes. The modes have Bose–Einstein statistics, and the structure is frozen at every temperature. Anharmonicity, the long free paths of sound waves, any electrons' heat and a film's interfaces are left out.", "known_error": "It usually reads low, and it failed its check on changes. For about 35 chalcogenide glasses and films at room temperature, it gave a median of about 0.75 of the measured value, and 0.6 to 1.15 for eight in ten. Most bulk selenides read about 0.7, as did Ge₂Sb₂Te₅, the best-measured film, while one laboratory's films and two Te-rich glasses mostly read high. It followed the changes among bulk Ge–Ga–Se glasses, but among like tellurides it did worse than assuming none. Other temperatures are unchecked, and many such glasses soften or crystallise below 600 K.", "numerical_tests": "In tests on about ten chalcogenide cells, another k-point moved the value at 300 K by up to 4%, and the recommended 500 eV by about 1% at most. Leaving out the Born charges' forces lowered it by 2 to 6%. VASP's force constants, with our own sum, gave 7% more in one cell. Twice the atoms moved GeSe₂'s by −1 ± 3%.", "cautions": ["Some of these results are doubtful; see the notes after them."], "at_300_k_w_per_m_k": 0.17, "its_standard_error_over_the_cells": 0.002, "by_cell_at_300_k_w_per_m_k": {"1": 0.172, "2": 0.17, "3": 0.171, "4": 0.16, "5": 0.178, "6": 0.166}, "thermal_diffusivity_at_300_k_mm2_per_s": 0.13, "by_temperature_w_per_m_k": {"100 K": 0.155, "150 K": 0.164, "200 K": 0.167, "250 K": 0.169, "300 K": 0.17, "400 K": 0.171, "500 K": 0.171, "600 K": 0.171}, "notes_on_the_results": {"cautions": ["In cells 5 and 6, some interpolated modes away from Γ are imaginary, and are left out."]}}, "minimum_thermal_conductivity": {"method": "Cahill and Pohl's formula, for comparison, with the speeds of sound from Voigt's averages of VASP's r²SCAN+rVV10 elastic constants. For those a learned potential proposed how the ions follow a strain.", "known_error": "It reads high. For about 35 chalcogenides, the value at 300 K was a median 1.3 times the measured one, and 1.1 to 2.1 for eight in ten. Such cells' Young's moduli average about 14% under the measured ones, so the speeds are probably a little low.", "longitudinal_and_transverse_speeds_km_per_s": [2.38, 1.29], "at_300_k_w_per_m_k": 0.28, "at_high_temperature_w_per_m_k": 0.28}, "thermodynamics": {"method": "Our harmonic sums over the same r²SCAN+rVV10 modes of our DFT code, at constant volume.", "known_error": "They weren't checked against measurements. They leave out anharmonicity, expansion, the glass transition and the configurational entropy.", "heat_capacity_j_per_g_k": {"100 K": 0.191, "150 K": 0.216, "200 K": 0.227, "250 K": 0.232, "300 K": 0.235, "400 K": 0.238, "500 K": 0.24, "600 K": 0.24}, "vibrational_entropy_at_300_k_j_per_k_and_mole_of_atoms": 46.1, "zero_point_energy_mev_per_atom": 20.5}, "vibrations": {"method": "Our sums over the same harmonic r²SCAN+rVV10 modes and Allen–Feldman diffusivities of our DFT code, with the cells pooled. A participation ratio is 1 where all atoms share a mode's energy equally.", "known_error": "They weren't checked against measurements. In four cells of various glasses, VASP's wavenumbers agreed within about 5 cm⁻¹ (root mean square). So small a cell describes the lowest band poorly, and overstates a localised mode's participation ratio.", "columns": ["per cent of the modes", "their mean diffusivity in mm²/s", "per cent of the conductivity at 300 K", "their mean participation ratio at Γ", "per cent of the infrared intensity at Γ, by the Born charges of cells 2 and 4"], "by_wavenumber_per_cm": {"0 to 20": [2.6, 0.547, 11.4, 0.39, 0.6], "20 to 40": [10.3, 0.292, 23.9, 0.49, 3.0], "40 to 60": [13.7, 0.208, 22.4, 0.51, 5.5], "60 to 80": [13.5, 0.151, 16.0, 0.47, 7.3], "80 to 100": [11.2, 0.115, 10.1, 0.39, 11.4], "100 to 120": [6.4, 0.069, 3.4, 0.23, 7.8], "120 to 140": [5.1, 0.039, 1.5, 0.13, 4.8], "140 to 160": [9.2, 0.037, 2.6, 0.2, 12.7], "160 to 180": [9.7, 0.046, 3.4, 0.21, 20.6], "180 to 200": [9.3, 0.049, 3.4, 0.21, 15.7], "200 to 220": [8.0, 0.034, 2.0, 0.17, 8.9], "220 to 240": [1.0, 0.009, 0.1, 0.06, 1.6]}}, "run_times": ["r²SCAN+rVV10 relaxation, perturbation theory and Allen–Feldman sums in our DFT code, 4 runs (100 atoms): 972 to 1,121 s each on 16 vCPUs (AMD EPYC).", "r²SCAN+rVV10 relaxation, perturbation theory with a field and Allen–Feldman sums in our DFT code, 2 runs (100 atoms): 1,179 to 1,267 s each on 16 vCPUs (AMD EPYC)."]}